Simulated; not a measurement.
{"formula": "CuHg2AlS4", "space_group": "I-4", "property": "point defect", "of": {"defect": "Mg on Cu's site"}, "method": {"name": "r²SCAN supercell at one k-point, searched from several starting structures in PBEsol, corrected for its size, and set against HSE06's band edges", "program": "VASP 6.6.1, with our DFT code for the band edges and the permittivity, and pydefect 0.10.1 for the correction"}, "notes": ["Charges from +1 to −1 were calculated, in a supercell of 48 atoms whose images lie 10.5 Å apart. There, at one mean-value k-point, away from Γ, VASP relaxed eight defect structures with PBEsol, and then, with r²SCAN, the best at each charge that the defect held. A relaxation stops, often at its first step in the second functional, once it is predicted to gain under 4 meV more in the first or 8 meV in the second, and that gain is counted. One that runs out of steps may have up to 50 meV left. The size correction (after Kumagai and Oba) uses a static permittivity of 14.1 to 19.0 by axis, from our DFT code's perturbation theory with r²SCAN. That functional gives this crystal a direct gap of only 0.50 eV, so the permittivity is a rough one, from a coarse k-mesh that avoids the points of high symmetry.", "Only the nearest neighbours are listed, so longer bonds may be left out.", "The remaining notes are on the crystal's structure and ground state.", "r²SCAN puts Cu's and Ag's filled d levels too high, so such a compound's gap is typically 0.6 to 1.1 eV too narrow, and can close."], "caution": "Some of these results are doubtful; see the notes after them.", "structure": {"cell": {"a": 5.648, "c": 10.938}, "sites": [["Cu", "2a", 0, 0, 0], ["Hg", "2b", 0, 0, 0.5], ["Hg", "2c", 0, 0.5, 0.25], ["Al", "2d", 0, 0.5, 0.75], ["S", "8g", 0.2057, 0.2531, 0.8745]], "relaxed_in": "r²SCAN", "starting_structure": "a calculated one from the Alexandria database"}, "values": {"host_band_gap_eV": 1.33, "stable_charges": [1, 0], "transition_levels": [{"charges": "+1/0", "above_valence_band_eV": 1.33, "below_conduction_band_eV": 0.01, "kind": "shallow donor"}], "formation_energy_with_fermi_level_at_valence_band_top_eV": {"+1": -0.74, "0": 0.58}, "formation_energy_with_fermi_level_in_mid_gap_eV": -0.08, "growth_for_these_energies": {"favours_the_defect": "most", "chemical_potentials_from_elements_at_0_K_eV": {"Mg": -2.87, "Cu": -0.42}, "in_equilibrium_with": ["the phases into which the crystal would decompose, in its place", "elemental Hg", "solid HgS from the Materials Project", "solid CuAlS₂ from the Materials Project", "solid MgS from the Materials Project", "solid MgAl₂S₄ from the Materials Project"]}}, "ground_state": {"method": "r²SCAN", "program": "our DFT code", "energy_above_hull_meV_per_atom": 16, "magnetic_order": "none"}, "notes_on_the_results": {"notes": ["Aligned by the mean electrostatic potential, HSE06's valence-band top lies 0.64 eV below r²SCAN's, and its conduction-band bottom 0.18 eV above r²SCAN's, whose gap is 0.51 eV with the supercell's settings. These values leave out spin–orbit coupling, which narrows the ground state's gap by 0.03 eV. Unless it is said below, a deep level stays put while those edges move, so its depth changes by that edge's shift.", "The level (+1/0) is shallow: no deeper state of its electron was found by a search that began in PBEsol, and a hydrogen-like model with a calculated band mass of 0.14 free-electron masses binds it by under 0.01 eV.", "At a charge of +1, it has 4 S at 2.41 Å, where Cu had 4 S at 2.30 Å.", "These energies put the crystal 16 meV per atom above its competing phases of other formulas, which is within the functional's error, so it is taken as level with them, which narrows the chemical potentials' range or fixes them.", "At a charge of −1 the extra electrons spread widely from each of the search's usual starting structures that settled in PBEsol, whose conduction band lies too low. So two distorted starting structures were relaxed again at a k-point where that band lies 0.50 eV higher. The lowest structure that kept those electrons localised was relaxed in r²SCAN at the usual k-point, and kept them there too.", "With the Fermi level at the valence-band top, the formation energy is 3.21 eV at a charge of −1. By these runs that charge is never stable, and in a larger cell the defect may not keep it.", "With the Fermi level less than 0.74 eV above the valence-band top its energy is below zero, so it would form until it had pushed the Fermi level back."], "on_the_method": {"known_error": "Twenty donors' levels were 0.15 eV from measured ones on average, but the seven deeper than 0.1 eV were 0.4 off and the worst 1.4; formation energies were 0.5 eV off for Schottky and Frenkel pairs, nearly all in halides, and a like calculation of neutral oxygen vacancies was 0.8 eV off."}}, "run_times": {"this_property": ["Our DFT code, r²SCAN single point (8 atoms, 4×4×4 k-mesh): 11 s on 4 vCPUs (Intel Xeon Platinum 8259CL).", "Our DFT code, HSE06 single point with band energies (8 atoms, 5×5×5 k-mesh, bands at 1 k-point): 36 s on 16 vCPUs (AMD EPYC).", "Our DFT code, r²SCAN single point with band energies (8 atoms, 5×5×5 k-mesh, bands at 4 k-points): 7 s on 4 vCPUs (Intel Xeon).", "Our DFT code, r²SCAN DFPT permittivity and Born charges with their ground state (8 atoms, 4×4×4 k-mesh): 10 min on 4 vCPUs (Intel Xeon Platinum 8259CL).", "Our DFT code, r²SCAN DFPT Γ-point phonons with their ground state (8 atoms, 4×4×4 k-mesh): 30 min on 4 vCPUs (Intel Xeon Platinum 8259CL).", "pydefect, finite-size charge corrections, 9 runs: 2 to 4 s each on 4 vCPUs, summing to 23 s.", "Its runs, timed or not, include those on the perfect crystal, and any on an element, but not those behind its hull of competing phases."]}}